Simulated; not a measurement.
{"formula": "TiTaTe4", "space_group": "P2/m", "property": "Bader charges", "method": {"name": "r²SCAN+rVV10, with Bader's analysis of the density", "program": "our DFT code", "known_error": "In our tests on over 100 crystals, our DFT code's and VASP's mean charges of an element differed by 0.01 e in the median, and by about 0.3 e at most, in perchlorates, where our DFT code's match a calculation with all the electrons."}, "notes": ["Sites are numbered by element in the order of the structure's list, and are given only where an element's atoms differ by 0.05 e or more.", "A Bader charge is not an oxidation state: in a salt it's usually smaller, and in an alloy it also counts how the atoms share the space.", "Our own script averages the atoms' charges, and gives any maximum of the density on a bond between two like atoms of a non-metal or metalloid to those atoms.", "Electrons between the atoms, as in an electride, count as an atom's unless the density has a maximum there.", "The values leave out spin–orbit coupling."], "caution": "The crystal's structure or ground state is in some doubt; see the notes after the results.", "values": {"mean_charges_e": {"Ti": 1.45, "Ta": 1.37, "Te": -0.71}, "charges_of_unlike_sites_e": {"Te1": -0.68, "Te2": -0.73}, "mean_basin_volumes_Å3": {"Ti": 10.9, "Ta": 15.7, "Te": 35.4}}, "structure": {"cell": {"a": 6.476, "b": 3.732, "c": 7.289, "beta": 107.3}, "sites": [["Ti", "1a", 0, 0, 0], ["Ta", "1e", 0.5, 0.5, 0], ["Te", "2m", 0.2458, 0, 0.747], ["Te", "2n", 0.2486, 0.5, 0.2507]], "relaxed_in": "r²SCAN+rVV10", "starting_structure": "a calculated one from the Alexandria database"}, "ground_state": {"method": "r²SCAN+rVV10", "program": "our DFT code", "energy_above_hull_meV_per_atom": 24, "magnetic_order": "none"}, "notes_on_the_results": {"notes": ["The remaining notes are on the crystal's structure and ground state.", "Another structure of this formula, one from the Materials Project in space group P-3m1, lies 5 meV per atom below the crystal."]}, "run_times": {"this_property": ["Our DFT code, r²SCAN+rVV10 single point with Bader charges (6 atoms, 528 k-points): 17 s on 16 vCPUs (Intel Xeon)."]}}